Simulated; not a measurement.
{"formula": "CuZnRhF6", "space_group": "P4_2nm", "property": "effective masses", "method": {"name": "r²SCAN without spin–orbit coupling or phonons, as the bare bands' conductivity masses, averaged over each edge's carriers at 300 K", "program": "The DFT code and BoltzTraP2 26.3.1"}, "notes": ["A carrier's mass is the harmonic mean over directions.", "The distance to the next band is the least at one k-point, among the states within 0.1 eV of the edge.", "Coordinates of k are in the reciprocal axes of the conventional cell.", "The remaining notes are on the crystal's structure and ground state.", "r²SCAN puts Cu's and Ag's filled d levels too high, so such a compound's gap is typically 1 to 2 eV too narrow, and can close."], "caution": "Some of these results are doubtful; see the notes after them.", "values": {"electron_mass_mₑ": 2.1, "electron_masses_by_direction_mₑ": {"in the ab plane": 1.5, "along c": 35}, "electron_density_of_states_mass_mₑ": 3.2, "effective_density_of_conduction_states_at_300_K_per_cm3": 1.4e+20, "conduction_bottom_at": "A", "distance_to_the_next_conduction_band_eV": 0.0, "hole_mass_mₑ": 40, "hole_masses_by_direction_mₑ": {"in the ab plane": 41, "along c": 40}, "hole_density_of_states_mass_mₑ": 40, "effective_density_of_valence_states_at_300_K_per_cm3": 6.3e+21, "valence_top_at": "near k = (0.25, 0, 0)", "distance_to_the_next_valence_band_eV": 0.0}, "structure": {"cell": {"a": 4.752, "c": 9.571}, "sites": [["Cu", "2a", 0, 0, 0], ["Zn", "2a", 0, 0, 0.3305], ["Rh", "2a", 0, 0, 0.665], ["F", "4c", 0.1915, 0.1915, 0.5018], ["F", "4c", 0.1997, 0.1997, 0.825], ["F", "4c", 0.1996, 0.1996, 0.1688]], "relaxed_in": "r²SCAN", "starting_structure": "a calculated one from the Alexandria database"}, "ground_state": {"method": "r²SCAN", "program": "dft", "energy_above_hull_meV_per_atom": 97, "magnetic_order": "none"}, "notes_on_the_results": {"notes": ["HSE06 puts the valence top at X, so the holes' masses may differ from these.", "The gap of these bands, 0.48 eV, is well under HSE06's with spin–orbit coupling, 1.27, but HSE06 can overstate the gaps of such compounds, so either may be the nearer."], "on_the_method": {"known_error": "We have no test on bands as narrow as its holes', whose masses depend strongly on the functional, and whose real carriers often hop as small polarons."}}, "run_times": {"this_property": ["r²SCAN single point with band energies, 3 runs (18 atoms, 100 k-points): from 15 s (bands at 1 k-point) to 21 s (bands at 32 k-points) on 4 vCPUs, summing to 53 s.", "r²SCAN single point with band energies, 4 runs (18 atoms, 100 k-points): from 16 s (bands at 159 k-points) to 34 s (bands at 320 k-points) on 16 vCPUs (AMD EPYC), summing to 98 s.", "BoltzTraP2, band interpolation and Boltzmann transport (18 atoms, 8 bands, 335 irreducible k-points): 14 s on 4 vCPUs (AMD EPYC).", "Together these used 31 vCPU-minutes."]}}